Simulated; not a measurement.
{"formula": "SrMg2Sn4", "space_group": "C2/c", "property": "electric field gradients and quadrupole couplings", "method": {"name": "r²SCAN", "program": "dft", "known_error": "In our tests on 74 crystals, 83 quadrupole couplings of various elements lay typically 10% from the measured ones, and within 25% four times in five, though small ones can be far off."}, "notes": ["The gradients are for atoms at rest. Vzz is the tensor's principal value of largest size. A coupling is the size of eQVzz/h, for the isotope's tabulated quadrupole moment Q (Stone, IAEA, INDC(NDS)-0833, 2021). A site's number counts its element's sites in the structure's order.", "Spin–orbit coupling is left out, which can move the gradients at and beside Sn. In our tests it moved some heavy elements' by next to nothing, and Bi's in Bi₂Se₃ by over half.", "The remaining notes are on the crystal's structure and ground state.", "r²SCAN puts grey tin, the reference for Sn, about 0.1 eV per atom too far below white tin, the metal (against the real difference in Mehl et al., arXiv:2010.07168). So a metal's formation energy can be about 0.1 eV too high for each Sn atom, as our fit to measured intermetallics also finds, with a wide scatter. That changes its energy above the hull only where elemental Sn is a competing phase."], "caution": "Some of these results are doubtful; see the notes after them.", "values": {"sites": {"Sr": {"Vzz_1e21_V_per_m2": -2.29, "asymmetry": 0.9, "isotope": "87Sr", "quadrupole_coupling_size_MHz": 16.9, "highest_NQR_line_MHz": 2.62}, "Mg": {"Vzz_1e21_V_per_m2": -0.54, "asymmetry": 0.72, "Vzz_axis": "towards a neighbouring Sn", "isotope": "25Mg", "quadrupole_coupling_size_MHz": 2.6, "highest_NQR_line_MHz": 0.722}, "Sn1": {"Vzz_1e21_V_per_m2": -11.0, "asymmetry": 0.68}, "Sn2": {"Vzz_1e21_V_per_m2": -17.4, "asymmetry": 0.57}}}, "structure": {"cell": {"a": 17.158, "b": 6.515, "c": 6.889, "beta": 93.15}, "sites": [["Sr", "4e", 0, 0.212, 0.25], ["Mg", "8f", 0.1969, 0.3731, 0.1783], ["Sn", "8f", 0.086, 0.3007, 0.8012], ["Sn", "8f", 0.1673, 0.0678, 0.498]], "relaxed_in": "r²SCAN", "starting_structure": "a calculated one, made by putting other elements into a structure from the Materials Project or the Crystallography Open Database and relaxing it with the learned potential PET-OMat"}, "ground_state": {"method": "r²SCAN", "program": "dft", "energy_above_hull_meV_per_atom": 90, "magnetic_order": "none"}, "notes_on_the_results": {"notes": ["At Sr, Sn1 and Sn2, a coarser mesh of k-points may change the gradient by up to a quarter, or by 0.04 × 10²¹ V/m² where it is small.", "Where the asymmetry is near 1, Vzz's sign and axis say little."]}, "run_times": {"this_property": ["r²SCAN single point with electric field gradients, 2 runs (14 atoms): 16 s (240 k-points) and 28 s (560 k-points) on 16 vCPUs (AMD EPYC)."]}}